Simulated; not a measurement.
{"material": "amorphous P₀.₈Sc₀.₂O₂.₃ on GaN", "family": "amorphous insulators on GaN and silicon carbide", "design": {"channel": "GaN", "host": "P", "guest": "Sc", "share": 0.2, "nitrogen": 0}, "what": "one periodic stack of amorphous P₀.₈Sc₀.₂O₂.₃ and GaN(0001), with two interfaces", "formula": "Ga120Sc7H18N120O87P27", "method": "Quenched from the melt with the learned potential PET-MAD, and partly relaxed in r²SCAN with the channel's inner planes held. The barriers use this stack's line-up, HSE06 edges for the channel, and dielectric-dependent PBE0 edges for the vibrating glass. The channel is two mirrored halves, whose backs are capped with hydrogen and face each other across a gap.", "check_against_measurements": {"summary": "Barriers for holes were compared with 18 photoemission values from three groups, mostly of simple oxides on GaN. A change of insulator within one group's values was 0.63 eV off, against 1.03 eV for predicting no change, but among the metal oxides alone it was hardly better than predicting no change. Barriers for electrons failed the same check (1.6 eV off, no better than no change), and oxynitrides, the interface's own dipole and the other properties are unchecked.", "properties": {"barrier for holes": {"bar": "missed, with an error in a change of 0.63 eV, where 0.5 was allowed and predicting no change gives 1.03", "least_change_taken_as_resolved": "0.65 eV"}}, "failed": {"barrier for electrons": "an error in a change of 1.63 eV, against a bar of 0.50 and 1.60 for predicting no change"}}, "known_limit": "Against 12 measured cases on GaN and SiC, ten of this method's conduction edges were within about 0.8 eV, as often high as low. MgO's was about 3 eV too low, and that of an oxide of Al and Ti 1.5 eV too high. So a change in the barrier for electrons between insulators was no better than predicting none.", "caveats": ["By our own rule, a cell is partly crystallised if its cations' strongest Bragg peak is over half a perfect crystal's. Glassy ones have 0.15 to 0.4 of it, and some lie between.", "The hybrid's gaps of these glasses can miss those of real films by about 2 eV either way. Silica's is 9.9 eV against a measured 8.9 (Afanas'ev and Stesmans, 2000), and MgO's barriers on GaN are 2.3 eV for holes and 0.1 for electrons, against a measured 1.2 and 2.8 (Supardan and colleagues, 2019)."], "quench_ps": 14.4, "partly_crystallised": false, "strongest_bragg_peak_of_the_cations": 0.21, "barriers_ev": {"electrons": 4.004, "holes": 1.697}, "r2scan_gap_at_one_k_point_ev": 1.402, "largest_force_left_ev_angstrom": 0.087, "structure_from_learned_potential": {"lattice_angstrom": [[9.567, 5.524, 0.0], [-9.567, 5.524, 0.0], [0.0, 0.0, 47.426]], "sites_fractional": [["Ga", 0.9863, 0.4851, 0.5938], ["Ga", 0.1593, 0.8279, 0.5882], ["Ga", 0.9959, 0.0004, 0.5916], ["Ga", 0.1697, 0.3318, 0.5904], ["Ga", 0.3303, 0.6648, 0.5918], ["Ga", 0.334, 0.1649, 0.5899], ["Ga", 0.5009, 0.4952, 0.59], ["Ga", 0.6644, 0.8297, 0.5953], ["Ga", 0.4906, 0.9889, 0.5919], ["Ga", 0.6706, 0.3265, 0.5933], ["Ga", 0.8298, 0.6657, 0.5906], ["Ga", 0.8316, 0.1742, 0.5909], ["N", 0.1595, 0.6575, 0.5787], ["N", 0.3282, 0.9948, 0.578], ["N", 0.1659, 0.1635, 0.5782], ["N", 0.3349, 0.5006, 0.5786], ["N", 0.4986, 0.8282, 0.5787], ["N", 0.5024, 0.3292, 0.5769], ["N", 0.6649, 0.6656, 0.5784], ["N", 0.8285, 0.0019, 0.5798], ["N", 0.654, 0.1546, 0.578], ["N", 0.8295, 0.4983, 0.5784], ["N", 0.994, 0.8343, 0.5771], ["N", 0.0069, 0.3332, 0.577], ["Ga", 0.1654, 0.664, 0.5372], ["Ga", 0.3337, 0.9999, 0.5366], ["Ga", 0.1664, 0.1661, 0.5367], ["Ga", 0.3337, 0.5005, 0.537], ["Ga", 0.5007, 0.8329, 0.5375], ["Ga", 0.5013, 0.333, 0.5366], ["Ga", 0.6667, 0.6672, 0.5371], ["Ga", 0.8319, 1.0, 0.5378], ["Ga", 0.6645, 0.1653, 0.537], ["Ga", 0.8328, 0.4993, 0.5373], ["Ga", 0.9986, 0.8336, 0.5363], ["Ga", 0.0011, 0.334, 0.5365], ["N", 0.0, 0.5, 0.5233], ["N", 0.1667, 0.8333, 0.5233], ["N", 0.0, 0.0, 0.5233], ["N", 0.1667, 0.3333, 0.5233], ["N", 0.3333, 0.6667, 0.5233], ["N", 0.3333, 0.1667, 0.5233], ["N", 0.5, 0.5, 0.5233], ["N", 0.6667, 0.8333, 0.5233], ["N", 0.5, 0.0, 0.5233], ["N", 0.6667, 0.3333, 0.5233], ["N", 0.8333, 0.6667, 0.5233], ["N", 0.8333, 0.1667, 0.5233], ["Ga", 0.0, 0.5, 0.4821], ["Ga", 0.1667, 0.8333, 0.4821], ["Ga", 0.0, 0.0, 0.4821], ["Ga", 0.1667, 0.3333, 0.4821], ["Ga", 0.3333, 0.6667, 0.4821], ["Ga", 0.3333, 0.1667, 0.4821], ["Ga", 0.5, 0.5, 0.4821], ["Ga", 0.6667, 0.8333, 0.4821], ["Ga", 0.5, 0.0, 0.4821], ["Ga", 0.6667, 0.3333, 0.4821], ["Ga", 0.8333, 0.6667, 0.4821], ["Ga", 0.8333, 0.1667, 0.4821], ["N", 0.1667, 0.6667, 0.4686], ["N", 0.3333, 1.0, 0.4686], ["N", 0.1667, 0.1667, 0.4686], ["N", 0.3333, 0.5, 0.4686], ["N", 0.5, 0.8333, 0.4686], ["N", 0.5, 0.3333, 0.4686], ["N", 0.6667, 0.6667, 0.4686], ["N", 0.8333, 1.0, 0.4686], ["N", 0.6667, 0.1667, 0.4686], ["N", 0.8333, 0.5, 0.4686], ["N", 0.0, 0.8333, 0.4686], ["N", 1.0, 0.3333, 0.4686], ["Ga", 0.1667, 0.6667, 0.4273], ["Ga", 0.3333, 1.0, 0.4273], ["Ga", 0.1667, 0.1667, 0.4273], ["Ga", 0.3333, 0.5, 0.4273], ["Ga", 0.5, 0.8333, 0.4273], ["Ga", 0.5, 0.3333, 0.4273], ["Ga", 0.6667, 0.6667, 0.4273], ["Ga", 0.8333, 1.0, 0.4273], ["Ga", 0.6667, 0.1667, 0.4273], ["Ga", 0.8333, 0.5, 0.4273], ["Ga", 0.0, 0.8333, 0.4273], ["Ga", 1.0, 0.3333, 0.4273], ["N", 0.0, 0.5, 0.4138], ["N", 0.1667, 0.8333, 0.4138], ["N", 0.0, 0.0, 0.4138], ["N", 0.1667, 0.3333, 0.4138], ["N", 0.3333, 0.6667, 0.4138], ["N", 0.3333, 0.1667, 0.4138], ["N", 0.5, 0.5, 0.4138], ["N", 0.6667, 0.8333, 0.4138], ["N", 0.5, 0.0, 0.4138], ["N", 0.6667, 0.3333, 0.4138], ["N", 0.8333, 0.6667, 0.4138], ["N", 0.8333, 0.1667, 0.4138], ["Ga", 0.0, 0.5, 0.3726], ["Ga", 0.1667, 0.8333, 0.3726], ["Ga", 0.0, 0.0, 0.3726], ["Ga", 0.1667, 0.3333, 0.3726], ["Ga", 0.3333, 0.6667, 0.3726], ["Ga", 0.3333, 0.1667, 0.3726], ["Ga", 0.5, 0.5, 0.3726], ["Ga", 0.6667, 0.8333, 0.3726], ["Ga", 0.5, 0.0, 0.3726], ["Ga", 0.6667, 0.3333, 0.3726], ["Ga", 0.8333, 0.6667, 0.3726], ["Ga", 0.8333, 0.1667, 0.3726], ["N", 0.1667, 0.6667, 0.3591], ["N", 0.3333, 1.0, 0.3591], ["N", 0.1667, 0.1667, 0.3591], ["N", 0.3333, 0.5, 0.3591], ["N", 0.5, 0.8333, 0.3591], ["N", 0.5, 0.3333, 0.3591], ["N", 0.6667, 0.6667, 0.3591], ["N", 0.8333, 1.0, 0.3591], ["N", 0.6667, 0.1667, 0.3591], ["N", 0.8333, 0.5, 0.3591], ["N", 0.0, 0.8333, 0.3591], ["N", 1.0, 0.3333, 0.3591], ["H", 0.3333, 1.0, 0.3376], ["H", 0.1667, 0.1667, 0.3376], ["H", 0.3333, 0.5, 0.3376], ["H", 0.5, 0.8333, 0.3376], ["H", 0.6667, 0.6667, 0.3376], ["H", 0.6667, 0.1667, 0.3376], ["H", 0.8333, 0.5, 0.3376], ["H", 0.0, 0.8333, 0.3376], ["H", 1.0, 0.3333, 0.3376], ["Ga", 0.9967, 0.5, 0.9998], ["Ga", 0.1602, 0.8316, 0.9993], ["Ga", 0.9984, 0.9984, 0.0019], ["Ga", 0.1626, 0.3302, 0.9989], ["Ga", 0.3361, 0.6825, 0.9964], ["Ga", 0.3318, 0.1626, 0.0013], ["Ga", 0.5007, 0.4977, 0.0029], ["Ga", 0.6614, 0.8259, 0.0003], ["Ga", 0.5048, 0.0025, 0.0016], ["Ga", 0.668, 0.3332, 0.0007], ["Ga", 0.832, 0.6724, 0.0005], ["Ga", 0.8318, 0.1638, 0.9999], ["N", 0.1653, 0.6655, 0.0121], ["N", 0.3324, 0.9955, 0.0131], ["N", 0.167, 0.1672, 0.014], ["N", 0.3307, 0.5048, 0.0097], ["N", 0.5, 0.833, 0.0139], ["N", 0.4991, 0.3282, 0.0142], ["N", 0.6653, 0.6656, 0.0158], ["N", 0.8276, 0.9948, 0.0135], ["N", 0.6695, 0.1682, 0.0144], ["N", 0.8321, 0.5045, 0.0131], ["N", 0.9961, 0.8339, 0.0152], ["N", 0.9983, 0.3337, 0.0131], ["Ga", 0.167, 0.6666, 0.0539], ["Ga", 0.3329, 0.9989, 0.0546], ["Ga", 0.1668, 0.1669, 0.055], ["Ga", 0.3323, 0.5013, 0.0535], ["Ga", 0.4999, 0.8325, 0.0547], ["Ga", 0.5003, 0.3323, 0.0552], ["Ga", 0.6676, 0.6675, 0.0557], ["Ga", 0.832, 0.9988, 0.0547], ["Ga", 0.6675, 0.1668, 0.0551], ["Ga", 0.8334, 0.5012, 0.0545], ["Ga", 0.9994, 0.8332, 0.0554], ["Ga", 0.9997, 0.3334, 0.0544], ["N", 0.0, 0.5, 0.0683], ["N", 0.1667, 0.8333, 0.0683], ["N", 0.0, 0.0, 0.0683], ["N", 0.1667, 0.3333, 0.0683], ["N", 0.3333, 0.6667, 0.0683], ["N", 0.3333, 0.1667, 0.0683], ["N", 0.5, 0.5, 0.0683], ["N", 0.6667, 0.8333, 0.0683], ["N", 0.5, 0.0, 0.0683], ["N", 0.6667, 0.3333, 0.0683], ["N", 0.8333, 0.6667, 0.0683], ["N", 0.8333, 0.1667, 0.0683], ["Ga", 0.0, 0.5, 0.1095], ["Ga", 0.1667, 0.8333, 0.1095], ["Ga", 0.0, 0.0, 0.1095], ["Ga", 0.1667, 0.3333, 0.1095], ["Ga", 0.3333, 0.6667, 0.1095], ["Ga", 0.3333, 0.1667, 0.1095], ["Ga", 0.5, 0.5, 0.1095], ["Ga", 0.6667, 0.8333, 0.1095], ["Ga", 0.5, 0.0, 0.1095], ["Ga", 0.6667, 0.3333, 0.1095], ["Ga", 0.8333, 0.6667, 0.1095], ["Ga", 0.8333, 0.1667, 0.1095], ["N", 0.1667, 0.6667, 0.123], ["N", 0.3333, 1.0, 0.123], ["N", 0.1667, 0.1667, 0.123], ["N", 0.3333, 0.5, 0.123], ["N", 0.5, 0.8333, 0.123], ["N", 0.5, 0.3333, 0.123], ["N", 0.6667, 0.6667, 0.123], ["N", 0.8333, 1.0, 0.123], ["N", 0.6667, 0.1667, 0.123], ["N", 0.8333, 0.5, 0.123], ["N", 0.0, 0.8333, 0.123], ["N", 1.0, 0.3333, 0.123], ["Ga", 0.1667, 0.6667, 0.1643], ["Ga", 0.3333, 1.0, 0.1643], ["Ga", 0.1667, 0.1667, 0.1643], ["Ga", 0.3333, 0.5, 0.1643], ["Ga", 0.5, 0.8333, 0.1643], ["Ga", 0.5, 0.3333, 0.1643], ["Ga", 0.6667, 0.6667, 0.1643], ["Ga", 0.8333, 1.0, 0.1643], ["Ga", 0.6667, 0.1667, 0.1643], ["Ga", 0.8333, 0.5, 0.1643], ["Ga", 0.0, 0.8333, 0.1643], ["Ga", 1.0, 0.3333, 0.1643], ["N", 0.0, 0.5, 0.1778], ["N", 0.1667, 0.8333, 0.1778], ["N", 0.0, 0.0, 0.1778], ["N", 0.1667, 0.3333, 0.1778], ["N", 0.3333, 0.6667, 0.1778], ["N", 0.3333, 0.1667, 0.1778], ["N", 0.5, 0.5, 0.1778], ["N", 0.6667, 0.8333, 0.1778], ["N", 0.5, 0.0, 0.1778], ["N", 0.6667, 0.3333, 0.1778], ["N", 0.8333, 0.6667, 0.1778], ["N", 0.8333, 0.1667, 0.1778], ["Ga", 0.0, 0.5, 0.219], ["Ga", 0.1667, 0.8333, 0.219], ["Ga", 0.0, 0.0, 0.219], ["Ga", 0.1667, 0.3333, 0.219], ["Ga", 0.3333, 0.6667, 0.219], ["Ga", 0.3333, 0.1667, 0.219], ["Ga", 0.5, 0.5, 0.219], ["Ga", 0.6667, 0.8333, 0.219], ["Ga", 0.5, 0.0, 0.219], ["Ga", 0.6667, 0.3333, 0.219], ["Ga", 0.8333, 0.6667, 0.219], ["Ga", 0.8333, 0.1667, 0.219], ["N", 0.1667, 0.6667, 0.2325], ["N", 0.3333, 1.0, 0.2325], ["N", 0.1667, 0.1667, 0.2325], ["N", 0.3333, 0.5, 0.2325], ["N", 0.5, 0.8333, 0.2325], ["N", 0.5, 0.3333, 0.2325], ["N", 0.6667, 0.6667, 0.2325], ["N", 0.8333, 1.0, 0.2325], ["N", 0.6667, 0.1667, 0.2325], ["N", 0.8333, 0.5, 0.2325], ["N", 0.0, 0.8333, 0.2325], ["N", 1.0, 0.3333, 0.2325], ["H", 0.3333, 1.0, 0.2541], ["H", 0.1667, 0.1667, 0.2541], ["H", 0.3333, 0.5, 0.2541], ["H", 0.5, 0.8333, 0.2541], ["H", 0.6667, 0.6667, 0.2541], ["H", 0.6667, 0.1667, 0.2541], ["H", 0.8333, 0.5, 0.2541], ["H", 0.0, 0.8333, 0.2541], ["H", 1.0, 0.3333, 0.2541], ["Sc", 0.6549, 0.7856, 0.6734], ["P", 0.6343, 0.1218, 0.8037], ["P", 0.9933, 0.1488, 0.9497], ["O", 0.4589, 0.2388, 0.9161], ["O", 0.8633, 0.1471, 0.9619], ["P", 0.7998, 0.0606, 0.7594], ["O", 0.2487, 0.9189, 0.7775], ["O", 0.5011, 0.8887, 0.9156], ["P", 0.8292, 0.8574, 0.8765], ["O", 0.8559, 0.8089, 0.9043], ["O", 0.7797, 0.3453, 0.6902], ["O", 0.2108, 0.701, 0.8739], ["O", 0.1259, 0.6252, 0.7041], ["O", 0.8811, 0.4698, 0.79], ["O", 0.3039, 0.412, 0.6762], ["O", 0.1038, 0.8257, 0.9642], ["O", 0.6871, 0.3061, 0.7418], ["O", 0.0147, 0.7189, 0.6725], ["O", 0.6168, 0.6063, 0.9208], ["O", 0.818, 0.7354, 0.7844], ["O", 0.1554, 0.8776, 0.8557], ["O", 0.4965, 0.8286, 0.6721], ["O", 0.2007, 0.5045, 0.8481], ["O", 0.7495, 0.5082, 0.8299], ["O", 0.0015, 0.5508, 0.6347], ["O", 0.6463, 0.4709, 0.7824], ["O", 0.3479, 0.1706, 0.9629], ["O", 0.177, 0.3367, 0.6297], ["O", 0.5634, 0.6361, 0.7664], ["O", 0.9588, 0.6314, 0.864], ["O", 0.7944, 0.7357, 0.8521], ["P", 0.9984, 0.6872, 0.6397], ["Sc", 0.8776, 0.3196, 0.6566], ["O", 0.4292, 0.3984, 0.7201], ["O", 0.8678, 0.9358, 0.6772], ["O", 0.2537, 0.7098, 0.8198], ["P", 0.9459, 0.0512, 0.6565], ["P", 0.4506, 0.4359, 0.6906], ["O", 0.4965, 0.0492, 0.7856], ["P", 0.6723, 0.6275, 0.7856], ["O", 0.3412, 0.0333, 0.8236], ["P", 0.8172, 0.2945, 0.8887], ["O", 0.6183, 0.32, 0.632], ["O", 0.3548, 0.1876, 0.6291], ["O", 0.6101, 0.7532, 0.9628], ["P", 0.1559, 0.7724, 0.6905], ["O", 0.4346, 0.7408, 0.8558], ["P", 0.8335, 0.4126, 0.9442], ["O", 0.5827, 0.5042, 0.8659], ["O", 0.2693, 0.8068, 0.6681], ["O", 0.3657, 0.1914, 0.7822], ["P", 0.3525, 0.0594, 0.7903], ["O", 0.8586, 0.3212, 0.9215], ["O", 0.1099, 0.6188, 0.7566], ["P", 0.6483, 0.6445, 0.9514], ["P", 0.1619, 0.3289, 0.6615], ["P", 0.2832, 0.6709, 0.8486], ["O", 0.1241, 0.8124, 0.6266], ["P", 0.3983, 0.8189, 0.6495], ["O", 0.3437, 0.7696, 0.9594], ["P", 0.3424, 0.1195, 0.9328], ["O", 0.1788, 0.8766, 0.7114], ["O", 0.7923, 0.5036, 0.928], ["O", 0.6502, 0.2732, 0.8096], ["O", 0.093, 0.17, 0.6709], ["O", 0.9678, 0.3852, 0.874], ["P", 0.5689, 0.772, 0.7504], ["P", 0.6802, 0.5896, 0.8431], ["P", 0.3011, 0.0194, 0.8554], ["O", 0.9574, 0.3919, 0.7289], ["O", 0.7127, 0.3129, 0.9634], ["P", 0.4842, 0.3216, 0.6395], ["O", 0.8697, 0.1309, 0.6486], ["O", 0.6175, 0.0481, 0.8308], ["O", 0.1259, 0.281, 0.9607], ["O", 0.6024, 0.6104, 0.8171], ["O", 0.3566, 0.9837, 0.9341], ["Sc", 0.0134, 0.8581, 0.9344], ["O", 0.4094, 0.0033, 0.8714], ["O", 0.5606, 0.5769, 0.6799], ["O", 0.2755, 0.1356, 0.8638], ["O", 0.8594, 0.671, 0.6304], ["O", 0.702, 0.8734, 0.8756], ["O", 0.7589, 0.0929, 0.7322], ["O", 0.5608, 0.5016, 0.9667], ["O", 0.9707, 0.4906, 0.9606], ["O", 0.5515, 0.0078, 0.9638], ["O", 0.935, 0.0824, 0.7683], ["Sc", 0.1181, 0.1505, 0.8841], ["O", 0.9944, 0.0155, 0.9624], ["P", 0.0891, 0.741, 0.8758], ["O", 0.7544, 0.1421, 0.7852], ["O", 0.4507, 0.9499, 0.6312], ["P", 0.4416, 0.9053, 0.9427], ["O", 0.4726, 0.3227, 0.6723], ["O", 0.9629, 0.9793, 0.8656], ["O", 0.7261, 0.3548, 0.8814], ["O", 0.4238, 0.7485, 0.7571], ["O", 0.1977, 0.0675, 0.9197], ["P", 0.7991, 0.3729, 0.7215], ["P", 0.1044, 0.3732, 0.8674], ["O", 0.4879, 0.4535, 0.6282], ["Sc", 0.572, 0.9504, 0.8733], ["O", 0.1817, 0.3712, 0.8932], ["P", 0.7442, 0.4319, 0.8007], ["O", 0.334, 0.6859, 0.6315], ["O", 0.8062, 0.7049, 0.9613], ["O", 0.0984, 0.7861, 0.9058], ["O", 0.0703, 0.3857, 0.6714], ["O", 0.0626, 0.2428, 0.8509], ["O", 0.7535, 0.1421, 0.8834], ["O", 0.9874, 0.1303, 0.9184], ["O", 0.8862, 0.5513, 0.7254], ["O", 0.6748, 0.8976, 0.7688], ["P", 0.0286, 0.5553, 0.7307], ["O", 0.6091, 0.7747, 0.7206], ["Sc", 0.2733, 0.7556, 0.7788], ["Sc", 0.6156, 0.4317, 0.9036], ["O", 0.665, 0.8064, 0.6325], ["O", 0.9956, 0.0053, 0.6306], ["O", 0.8372, 0.3089, 0.6164]]}, "structure_after_r2scan": {"lattice_angstrom": [[9.567, 5.524, 0.0], [-9.567, 5.524, 0.0], [0.0, 0.0, 47.426]], "sites_fractional": [["Ga", 0.9872, 0.4869, 0.5939], ["Ga", 0.1604, 0.8294, 0.5883], ["Ga", 0.9974, 0.0017, 0.5913], ["Ga", 0.1709, 0.3336, 0.5904], ["Ga", 0.3316, 0.6667, 0.5919], ["Ga", 0.3354, 0.1666, 0.5903], ["Ga", 0.5019, 0.4968, 0.5899], ["Ga", 0.6656, 0.8318, 0.595], ["Ga", 0.4923, 0.9905, 0.5917], ["Ga", 0.6726, 0.3281, 0.5937], ["Ga", 0.8312, 0.6673, 0.5909], ["Ga", 0.8329, 0.1755, 0.5913], ["N", 0.1607, 0.6592, 0.5787], ["N", 0.3294, 0.9964, 0.5781], ["N", 0.1677, 0.1656, 0.5782], ["N", 0.3362, 0.5024, 0.5786], ["N", 0.4992, 0.8295, 0.5784], ["N", 0.5037, 0.3306, 0.577], ["N", 0.6664, 0.6671, 0.5785], ["N", 0.8303, 0.0038, 0.5797], ["N", 0.6556, 0.1563, 0.5781], ["N", 0.8306, 0.5001, 0.5784], ["N", 0.995, 0.8353, 0.5771], ["N", 0.0079, 0.3345, 0.5771], ["Ga", 0.1655, 0.6641, 0.5373], ["Ga", 0.3338, 0.0002, 0.5367], ["Ga", 0.1667, 0.1665, 0.5368], ["Ga", 0.3338, 0.5008, 0.537], ["Ga", 0.5006, 0.833, 0.5374], ["Ga", 0.5014, 0.3331, 0.5367], ["Ga", 0.667, 0.6674, 0.5372], ["Ga", 0.8321, 0.0005, 0.5378], ["Ga", 0.6646, 0.1656, 0.5371], ["Ga", 0.8328, 0.4996, 0.5373], ["Ga", 0.9986, 0.8336, 0.5363], ["Ga", 0.0012, 0.3341, 0.5366], ["N", 0.0, 0.5, 0.5233], ["N", 0.1667, 0.8333, 0.5233], ["N", 0.0, 0.0, 0.5233], ["N", 0.1667, 0.3333, 0.5233], ["N", 0.3333, 0.6667, 0.5233], ["N", 0.3333, 0.1667, 0.5233], ["N", 0.5, 0.5, 0.5233], ["N", 0.6667, 0.8333, 0.5233], ["N", 0.5, 0.0, 0.5233], ["N", 0.6667, 0.3333, 0.5233], ["N", 0.8333, 0.6667, 0.5233], ["N", 0.8333, 0.1667, 0.5233], ["Ga", 0.0, 0.5, 0.4821], ["Ga", 0.1667, 0.8333, 0.4821], ["Ga", 0.0, 0.0, 0.4821], ["Ga", 0.1667, 0.3333, 0.4821], ["Ga", 0.3333, 0.6667, 0.4821], ["Ga", 0.3333, 0.1667, 0.4821], ["Ga", 0.5, 0.5, 0.4821], ["Ga", 0.6667, 0.8333, 0.4821], ["Ga", 0.5, 0.0, 0.4821], ["Ga", 0.6667, 0.3333, 0.4821], ["Ga", 0.8333, 0.6667, 0.4821], ["Ga", 0.8333, 0.1667, 0.4821], ["N", 0.1667, 0.6667, 0.4686], ["N", 0.3333, 1.0, 0.4686], ["N", 0.1667, 0.1667, 0.4686], ["N", 0.3333, 0.5, 0.4686], ["N", 0.5, 0.8333, 0.4686], ["N", 0.5, 0.3333, 0.4686], ["N", 0.6667, 0.6667, 0.4686], ["N", 0.8333, 1.0, 0.4686], ["N", 0.6667, 0.1667, 0.4686], ["N", 0.8333, 0.5, 0.4686], ["N", 0.0, 0.8333, 0.4686], ["N", 1.0, 0.3333, 0.4686], ["Ga", 0.1667, 0.6667, 0.4273], ["Ga", 0.3333, 1.0, 0.4273], ["Ga", 0.1667, 0.1667, 0.4273], ["Ga", 0.3333, 0.5, 0.4273], ["Ga", 0.5, 0.8333, 0.4273], ["Ga", 0.5, 0.3333, 0.4273], ["Ga", 0.6667, 0.6667, 0.4273], ["Ga", 0.8333, 1.0, 0.4273], ["Ga", 0.6667, 0.1667, 0.4273], ["Ga", 0.8333, 0.5, 0.4273], ["Ga", 0.0, 0.8333, 0.4273], ["Ga", 1.0, 0.3333, 0.4273], ["N", 0.0, 0.5, 0.4138], ["N", 0.1667, 0.8333, 0.4138], ["N", 0.0, 0.0, 0.4138], ["N", 0.1667, 0.3333, 0.4138], ["N", 0.3333, 0.6667, 0.4138], ["N", 0.3333, 0.1667, 0.4138], ["N", 0.5, 0.5, 0.4138], ["N", 0.6667, 0.8333, 0.4138], ["N", 0.5, 0.0, 0.4138], ["N", 0.6667, 0.3333, 0.4138], ["N", 0.8333, 0.6667, 0.4138], ["N", 0.8333, 0.1667, 0.4138], ["Ga", 0.0, 0.5, 0.3726], ["Ga", 0.1667, 0.8333, 0.3726], ["Ga", 0.0, 0.0, 0.3726], ["Ga", 0.1667, 0.3333, 0.3726], ["Ga", 0.3333, 0.6667, 0.3726], ["Ga", 0.3333, 0.1667, 0.3726], ["Ga", 0.5, 0.5, 0.3726], ["Ga", 0.6667, 0.8333, 0.3726], ["Ga", 0.5, 0.0, 0.3726], ["Ga", 0.6667, 0.3333, 0.3726], ["Ga", 0.8333, 0.6667, 0.3726], ["Ga", 0.8333, 0.1667, 0.3726], ["N", 0.1667, 0.6667, 0.3591], ["N", 0.3333, 1.0, 0.3591], ["N", 0.1667, 0.1667, 0.3591], ["N", 0.3333, 0.5, 0.3591], ["N", 0.5, 0.8333, 0.3591], ["N", 0.5, 0.3333, 0.3591], ["N", 0.6667, 0.6667, 0.3591], ["N", 0.8333, 1.0, 0.3591], ["N", 0.6667, 0.1667, 0.3591], ["N", 0.8333, 0.5, 0.3591], ["N", 0.0, 0.8333, 0.3591], ["N", 1.0, 0.3333, 0.3591], ["H", 0.3333, 1.0, 0.3376], ["H", 0.1667, 0.1667, 0.3376], ["H", 0.3333, 0.5, 0.3376], ["H", 0.5, 0.8333, 0.3376], ["H", 0.6667, 0.6667, 0.3376], ["H", 0.6667, 0.1667, 0.3376], ["H", 0.8333, 0.5, 0.3376], ["H", 0.0, 0.8333, 0.3376], ["H", 1.0, 0.3333, 0.3376], ["Ga", 0.0004, 0.5024, 0.0002], ["Ga", 0.1633, 0.834, 0.9986], ["Ga", 0.001, 0.9996, 0.0014], ["Ga", 0.166, 0.3324, 0.999], ["Ga", 0.3397, 0.6854, 0.9957], ["Ga", 0.3362, 0.1649, 0.0013], ["Ga", 0.5036, 0.4995, 0.0026], ["Ga", 0.664, 0.8275, 1.0], ["Ga", 0.5074, 0.0044, 0.0011], ["Ga", 0.6716, 0.3351, 0.0003], ["Ga", 0.8336, 0.6734, 0.0006], ["Ga", 0.8346, 0.1654, 0.9993], ["N", 0.1692, 0.6686, 0.0118], ["N", 0.3353, 0.997, 0.0132], ["N", 0.1704, 0.1683, 0.0137], ["N", 0.3336, 0.5067, 0.0097], ["N", 0.5028, 0.835, 0.0136], ["N", 0.5031, 0.3312, 0.0143], ["N", 0.6674, 0.6675, 0.0159], ["N", 0.8307, 0.9966, 0.0132], ["N", 0.6726, 0.1699, 0.0141], ["N", 0.835, 0.506, 0.0132], ["N", 0.9992, 0.8352, 0.0147], ["N", 0.0008, 0.3349, 0.013], ["Ga", 0.1677, 0.6674, 0.0537], ["Ga", 0.3332, 0.9989, 0.0544], ["Ga", 0.1673, 0.167, 0.0548], ["Ga", 0.3327, 0.5018, 0.0534], ["Ga", 0.5001, 0.8328, 0.0546], ["Ga", 0.5009, 0.3328, 0.0551], ["Ga", 0.6677, 0.6677, 0.0557], ["Ga", 0.8323, 0.999, 0.0544], ["Ga", 0.6678, 0.1671, 0.0549], ["Ga", 0.8334, 0.5013, 0.0545], ["Ga", 0.9997, 0.8334, 0.0551], ["Ga", 0.9998, 0.3333, 0.0543], ["N", 0.0, 0.5, 0.0683], ["N", 0.1667, 0.8333, 0.0683], ["N", 0.0, 0.0, 0.0683], ["N", 0.1667, 0.3333, 0.0683], ["N", 0.3333, 0.6667, 0.0683], ["N", 0.3333, 0.1667, 0.0683], ["N", 0.5, 0.5, 0.0683], ["N", 0.6667, 0.8333, 0.0683], ["N", 0.5, 0.0, 0.0683], ["N", 0.6667, 0.3333, 0.0683], ["N", 0.8333, 0.6667, 0.0683], ["N", 0.8333, 0.1667, 0.0683], ["Ga", 0.0, 0.5, 0.1095], ["Ga", 0.1667, 0.8333, 0.1095], ["Ga", 0.0, 0.0, 0.1095], ["Ga", 0.1667, 0.3333, 0.1095], ["Ga", 0.3333, 0.6667, 0.1095], ["Ga", 0.3333, 0.1667, 0.1095], ["Ga", 0.5, 0.5, 0.1095], ["Ga", 0.6667, 0.8333, 0.1095], ["Ga", 0.5, 0.0, 0.1095], ["Ga", 0.6667, 0.3333, 0.1095], ["Ga", 0.8333, 0.6667, 0.1095], ["Ga", 0.8333, 0.1667, 0.1095], ["N", 0.1667, 0.6667, 0.123], ["N", 0.3333, 1.0, 0.123], ["N", 0.1667, 0.1667, 0.123], ["N", 0.3333, 0.5, 0.123], ["N", 0.5, 0.8333, 0.123], ["N", 0.5, 0.3333, 0.123], ["N", 0.6667, 0.6667, 0.123], ["N", 0.8333, 1.0, 0.123], ["N", 0.6667, 0.1667, 0.123], ["N", 0.8333, 0.5, 0.123], ["N", 0.0, 0.8333, 0.123], ["N", 1.0, 0.3333, 0.123], ["Ga", 0.1667, 0.6667, 0.1643], ["Ga", 0.3333, 1.0, 0.1643], ["Ga", 0.1667, 0.1667, 0.1643], ["Ga", 0.3333, 0.5, 0.1643], ["Ga", 0.5, 0.8333, 0.1643], ["Ga", 0.5, 0.3333, 0.1643], ["Ga", 0.6667, 0.6667, 0.1643], ["Ga", 0.8333, 1.0, 0.1643], ["Ga", 0.6667, 0.1667, 0.1643], ["Ga", 0.8333, 0.5, 0.1643], ["Ga", 0.0, 0.8333, 0.1643], ["Ga", 1.0, 0.3333, 0.1643], ["N", 0.0, 0.5, 0.1778], ["N", 0.1667, 0.8333, 0.1778], ["N", 0.0, 0.0, 0.1778], ["N", 0.1667, 0.3333, 0.1778], ["N", 0.3333, 0.6667, 0.1778], ["N", 0.3333, 0.1667, 0.1778], ["N", 0.5, 0.5, 0.1778], ["N", 0.6667, 0.8333, 0.1778], ["N", 0.5, 0.0, 0.1778], ["N", 0.6667, 0.3333, 0.1778], ["N", 0.8333, 0.6667, 0.1778], ["N", 0.8333, 0.1667, 0.1778], ["Ga", 0.0, 0.5, 0.219], ["Ga", 0.1667, 0.8333, 0.219], ["Ga", 0.0, 0.0, 0.219], ["Ga", 0.1667, 0.3333, 0.219], ["Ga", 0.3333, 0.6667, 0.219], ["Ga", 0.3333, 0.1667, 0.219], ["Ga", 0.5, 0.5, 0.219], ["Ga", 0.6667, 0.8333, 0.219], ["Ga", 0.5, 0.0, 0.219], ["Ga", 0.6667, 0.3333, 0.219], ["Ga", 0.8333, 0.6667, 0.219], ["Ga", 0.8333, 0.1667, 0.219], ["N", 0.1667, 0.6667, 0.2325], ["N", 0.3333, 1.0, 0.2325], ["N", 0.1667, 0.1667, 0.2325], ["N", 0.3333, 0.5, 0.2325], ["N", 0.5, 0.8333, 0.2325], ["N", 0.5, 0.3333, 0.2325], ["N", 0.6667, 0.6667, 0.2325], ["N", 0.8333, 1.0, 0.2325], ["N", 0.6667, 0.1667, 0.2325], ["N", 0.8333, 0.5, 0.2325], ["N", 0.0, 0.8333, 0.2325], ["N", 1.0, 0.3333, 0.2325], ["H", 0.3333, 1.0, 0.2541], ["H", 0.1667, 0.1667, 0.2541], ["H", 0.3333, 0.5, 0.2541], ["H", 0.5, 0.8333, 0.2541], ["H", 0.6667, 0.6667, 0.2541], ["H", 0.6667, 0.1667, 0.2541], ["H", 0.8333, 0.5, 0.2541], ["H", 0.0, 0.8333, 0.2541], ["H", 1.0, 0.3333, 0.2541], ["Sc", 0.6594, 0.7933, 0.6731], ["P", 0.6659, 0.1412, 0.8028], ["P", 0.0033, 0.1538, 0.9495], ["O", 0.4827, 0.2502, 0.9164], ["O", 0.8728, 0.1519, 0.9614], ["P", 0.8263, 0.0842, 0.7566], ["O", 0.2728, 0.9307, 0.7812], ["O", 0.5211, 0.9003, 0.915], ["P", 0.8559, 0.8718, 0.8769], ["O", 0.8664, 0.8186, 0.9055], ["O", 0.7934, 0.356, 0.6916], ["O", 0.2499, 0.7349, 0.873], ["O", 0.1372, 0.6262, 0.7024], ["O", 0.9129, 0.4914, 0.7899], ["O", 0.3034, 0.4156, 0.6771], ["O", 0.1187, 0.8368, 0.9628], ["O", 0.7072, 0.3178, 0.7437], ["O", 0.0197, 0.7217, 0.6728], ["O", 0.6273, 0.6116, 0.9207], ["O", 0.8537, 0.7587, 0.784], ["O", 0.1973, 0.9046, 0.8501], ["O", 0.4995, 0.8339, 0.6724], ["O", 0.2285, 0.5236, 0.8504], ["O", 0.7747, 0.5231, 0.8295], ["O", 0.0039, 0.5543, 0.6347], ["O", 0.6796, 0.4943, 0.7817], ["O", 0.3787, 0.1776, 0.9637], ["O", 0.1862, 0.3447, 0.6296], ["O", 0.5993, 0.6597, 0.7658], ["O", 0.0032, 0.6564, 0.8578], ["O", 0.8233, 0.7484, 0.8532], ["P", 0.0014, 0.6907, 0.64], ["Sc", 0.8756, 0.3201, 0.6568], ["O", 0.4404, 0.4153, 0.7204], ["O", 0.8721, 0.9429, 0.6767], ["O", 0.2885, 0.7223, 0.8195], ["P", 0.9506, 0.0561, 0.6556], ["P", 0.4541, 0.4452, 0.6906], ["O", 0.5227, 0.0599, 0.7865], ["P", 0.7081, 0.6517, 0.7852], ["O", 0.3789, 0.0988, 0.8219], ["P", 0.8411, 0.3124, 0.8887], ["O", 0.6211, 0.3241, 0.6326], ["O", 0.3579, 0.1925, 0.6294], ["O", 0.6182, 0.7584, 0.9624], ["P", 0.1617, 0.7741, 0.6906], ["O", 0.4672, 0.7557, 0.8561], ["P", 0.8466, 0.4217, 0.9445], ["O", 0.6052, 0.5196, 0.8647], ["O", 0.2751, 0.8177, 0.6677], ["O", 0.3999, 0.2012, 0.7737], ["P", 0.3837, 0.08, 0.7884], ["O", 0.8769, 0.3348, 0.9217], ["O", 0.1419, 0.6299, 0.755], ["P", 0.6557, 0.6484, 0.9514], ["P", 0.1647, 0.3341, 0.6612], ["P", 0.316, 0.6893, 0.849], ["O", 0.1261, 0.8158, 0.6266], ["P", 0.4027, 0.8253, 0.6495], ["O", 0.3555, 0.7764, 0.958], ["P", 0.3657, 0.1316, 0.933], ["O", 0.181, 0.8714, 0.7128], ["O", 0.8041, 0.512, 0.9285], ["O", 0.6794, 0.2918, 0.808], ["O", 0.0956, 0.175, 0.6702], ["O", 0.9938, 0.4032, 0.8751], ["P", 0.5985, 0.7919, 0.7499], ["P", 0.7077, 0.6063, 0.8426], ["P", 0.3371, 0.0501, 0.8531], ["O", 0.976, 0.3983, 0.7293], ["O", 0.727, 0.3192, 0.9635], ["P", 0.4869, 0.3266, 0.6398], ["O", 0.8748, 0.135, 0.6466], ["O", 0.6573, 0.0714, 0.83], ["O", 0.1352, 0.2852, 0.9609], ["O", 0.6369, 0.6352, 0.8165], ["O", 0.3726, 0.9918, 0.932], ["Sc", 0.0368, 0.8764, 0.9323], ["O", 0.447, 0.0299, 0.8673], ["O", 0.5605, 0.5843, 0.6786], ["O", 0.3054, 0.1551, 0.8662], ["O", 0.8621, 0.6746, 0.6308], ["O", 0.7365, 0.8983, 0.8733], ["O", 0.7755, 0.1111, 0.73], ["O", 0.5629, 0.5053, 0.9663], ["O", 0.9828, 0.501, 0.961], ["O", 0.5609, 0.0139, 0.9637], ["O", 0.9659, 0.1129, 0.7636], ["Sc", 0.1444, 0.1671, 0.8852], ["O", 0.003, 0.0193, 0.9619], ["P", 0.1251, 0.7709, 0.871], ["O", 0.7825, 0.162, 0.7831], ["O", 0.458, 0.9563, 0.6311], ["P", 0.4559, 0.9125, 0.9418], ["O", 0.4743, 0.3299, 0.6727], ["O", 0.9978, 0.9882, 0.8677], ["O", 0.7532, 0.3755, 0.8808], ["O", 0.4551, 0.7694, 0.7578], ["O", 0.22, 0.0881, 0.9214], ["P", 0.8173, 0.3813, 0.723], ["P", 0.13, 0.3903, 0.8689], ["O", 0.492, 0.4582, 0.6281], ["Sc", 0.6003, 0.9682, 0.8725], ["O", 0.2046, 0.3863, 0.895], ["P", 0.7747, 0.4517, 0.8], ["O", 0.3373, 0.6922, 0.6315], ["O", 0.8114, 0.7059, 0.9619], ["O", 0.1208, 0.8204, 0.9002], ["O", 0.0699, 0.3885, 0.6703], ["O", 0.0886, 0.2605, 0.8522], ["O", 0.7768, 0.1602, 0.8832], ["O", 0.0021, 0.1385, 0.9181], ["O", 0.9074, 0.56, 0.7269], ["O", 0.7097, 0.92, 0.7668], ["P", 0.0496, 0.562, 0.7306], ["O", 0.6298, 0.7899, 0.7197], ["Sc", 0.2993, 0.7691, 0.7788], ["Sc", 0.6334, 0.4435, 0.9027], ["O", 0.6677, 0.8149, 0.6323], ["O", 0.0013, 0.0086, 0.6302], ["O", 0.8379, 0.3124, 0.6164]]}, "definitions": "The barrier for holes is the channel's valence edge less the insulator's, and that for electrons is the insulator's conduction edge less the channel's. By our own rule, the glass's valence edge passes over one filled level for every 20 anions, which in oxides usually puts it 0.2 to 0.7 eV under the highest, and with nitrogen can put it further. Its conduction edge passes over up to as many empty levels that are spread over fewer than ten atoms.", "run_times": ["r²SCAN and HSE06 on the channel's crystal (4 atoms): 11 s on 16 vCPUs (Intel Xeon).", "melt, quench and vibrations of the glass with PET-MAD, 6 runs (112 atoms): 2,142 to 3,061 s each on 4 vCPUs (AMD EPYC).", "r²SCAN relaxation of the glass in the DFT code, 5 runs (112 atoms): 196 to 743 s each on 16 vCPUs (AMD EPYC, Intel Xeon).", "levels of the glass in the DFT code, once with HSE06 and twice with dielectric-dependent PBE0, 5 runs (112 atoms): 290 to 446 s each on 16 vCPUs (AMD EPYC, Intel Xeon).", "r²SCAN relaxation of the glass in the DFT code, with no result: 1,686 s on 16 vCPUs (Intel Xeon).", "melt and quench of the insulator on the channel with PET-MAD, 10 runs (289 atoms): 898 to 2,564 s each on 16 vCPUs (AMD EPYC, Intel Xeon).", "r²SCAN relaxation of the stack in the DFT code, 10 runs (379 atoms): 426 to 1,773 s each on 16 vCPUs (AMD EPYC, Intel Xeon)."]}